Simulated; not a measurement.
{"formula": "AuSbCl6", "space_group": "P-1", "property": "band gap", "method": {"name": "HSE06, without phonons or spin–orbit coupling, but for the values that name the coupling", "program": "dft", "known_error": "In our tests on 31 oxides and halides of Zn, Cd, Ga, In, Ge, Sn or Sb, HSE06's gap was nearly always narrower than the measured one, by 0.55 eV on average."}, "notes": ["HSE06's band edges were sought on its k-mesh, at points where the ground state's bands lie at or near their edges, and where its own levels pointed to a narrower gap. So a place that symmetry doesn't fix is usually taken from those bands, and is only rough.", "The change that spin–orbit coupling makes to the gap is from HSE06 made self-consistent with it.", "Coordinates of k are in the reciprocal axes of the conventional cell."], "values": {"band_gap_eV": 1.88, "gap_type": "indirect", "valence_top_at": "zone-boundary point k = (0, 0, 0.5)", "conduction_bottom_at": "near k = (0.54, −0.01, 0.28)", "least_direct_gap_eV": 2.13, "least_direct_gap_at": "near k = (0.25, 0.16, −0.33)", "band_gap_with_spin_orbit_eV": 1.78, "least_direct_gap_with_spin_orbit_eV": 2.03}, "structure": {"cell": {"a": 6.38, "b": 6.746, "c": 6.187, "alpha": 69.42, "beta": 60.84, "gamma": 71.93}, "sites": [["Au", "1a", 0, 0, 0], ["Sb", "1e", 0.5, 0.5, 0], ["Cl", "2i", 0.1328, 0.7215, 0.2754], ["Cl", "2i", 0.2499, 0.2752, 0.0481], ["Cl", "2i", 0.4615, 0.7235, 0.6233]], "relaxed_in": "r²SCAN+rVV10", "starting_structure": "a calculated one from the Alexandria database"}, "ground_state": {"method": "r²SCAN+rVV10", "program": "dft", "energy_above_hull_meV_per_atom": 40, "band_gap_eV": 1.2, "band_gap_with_spin_orbit_eV": 1.11, "magnetic_order": "none"}, "run_times": {"this_property": ["HSE06 single point with band energies, 2 runs (8 atoms): 11 s (3×3×3 k-mesh, bands at 3 k-points) and 28 s (80 k-points, bands at 7 k-points) on 16 vCPUs (Intel Xeon).", "HSE06+SOC single point with band energies (8 atoms, 3×3×3 k-mesh, bands at 3 k-points): 61 s on 16 vCPUs (AMD EPYC).", "Together these used 27 vCPU-minutes."]}}